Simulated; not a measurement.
{"series": "Wet etching by H₃PO₄, with 4 further water molecules: Si–OSiH₃, with OH or OSiH₃ on the centre", "what_changes": "the number of OSiH₃ groups on the centre", "about": "These values are gathered from the members' own records, and the series may have further members that aren't given here. A pair of members is compared in the methods that have both. The methods disagree on it if two put it in opposite orders, each by more than any stated margin, and it's otherwise too close to tell if one is within that margin. Signs are counted likewise. A percentage is null where the mean size is within the margin. Agreement between methods doesn't show that they're right.", "quantities": [{"quantity": "the free-energy barrier at 25 °C, in kJ/mol, as the largest rise from the separate reactants, their complex or an intermediate", "methods_and_checks": ["Each cluster is a free molecule, whose name gives the bond that breaks after a dash, or as atoms 1 and 2 of its SMILES, and one step's rate isn't a film's etch rate. The functionals' values are def2-TZVPD single points by PySCF 2.15.1, in SMD water unless another continuum is named, on B3LYP-D4's structures, which a learned potential proposed, and with B3LYP-D4's vibrations. Any CCSD(T) is Psi4 1.11's DLPNO, with MP2's correction to the basis limit and ωB97M-V's solvation. The separate reactants are the cluster alone, and the etchant with its waters, each at 1 mol/L but for water, which is pure. Every method's barrier is along the path whose top is the lowest found by ωB97M-V, though it may start from a minimum beside that path, and every method's highest free energy is on that same path, which needn't be the lowest by the other methods. These calculations missed their check against measurements. ωB97M-V's barriers are 13 kJ/mol (17%) off on average for molecules in water, and order 49 of 53 clearly different pairs rightly, but its differences are about as far off as the measured ones are large. Against films' etch rates it's 27 kJ/mol (30%) off for Si, Ge and their compounds, and 44 (54%) too low for metals' oxides. It orders only 24 of 35 clear pairs of films rightly, and wrongly makes nitride faster than silica in dilute HF, and Ge slower than Si in H₂O₂."], "members": [{"member": "Si(OH)₃–OSiH₃", "note": "Associative.", "ωB97M-V": 72.1, "PBE0-D3(BJ)": 62.1, "r²SCAN-D4": 56.9, "LC-ωPBE-D3(BJ)": 64.7, "ωB97M-V in C-PCM": 75.9}, {"member": "Si(OSiH₃)(OH)₂–OSiH₃", "note": "Associative.", "ωB97M-V": 67.8, "PBE0-D3(BJ)": 67.8, "r²SCAN-D4": 66.9, "LC-ωPBE-D3(BJ)": 66.4, "ωB97M-V in C-PCM": 72.9}], "agreement": {"margin": 4.0, "all methods": {"on_each_member's_sign": {"agree": 2, "disagree": 0}, "on_each_pair's_order": {"agree": 0, "disagree": 1}}, "PBE0-D3(BJ) against ωB97M-V": {"on_each_member's_sign": {"agree": 2, "disagree": 0}, "on_each_pair's_order": {"agree": 0, "disagree": 1}, "mean_difference": -5.0, "mean_absolute_difference_as_percent_of_the_mean_size": 7.1, "mean_absolute_difference_in_changes_between_members_as_percent_of_their_mean_size": 232.6}, "r²SCAN-D4 against ωB97M-V": {"on_each_member's_sign": {"agree": 2, "disagree": 0}, "on_each_pair's_order": {"agree": 0, "disagree": 1}, "mean_difference": -8.05, "mean_absolute_difference_as_percent_of_the_mean_size": 11.5, "mean_absolute_difference_in_changes_between_members_as_percent_of_their_mean_size": 332.6}, "LC-ωPBE-D3(BJ) against ωB97M-V": {"on_each_member's_sign": {"agree": 2, "disagree": 0}, "on_each_pair's_order": {"agree": 0, "disagree": 0, "too_close_to_tell": 1}, "mean_difference": -4.4, "mean_absolute_difference_as_percent_of_the_mean_size": 6.3, "mean_absolute_difference_in_changes_between_members_as_percent_of_their_mean_size": 139.5}, "ωB97M-V in C-PCM against ωB97M-V": {"on_each_member's_sign": {"agree": 2, "disagree": 0}, "on_each_pair's_order": {"agree": 0, "disagree": 0, "too_close_to_tell": 1}, "mean_difference": 4.45, "mean_absolute_difference_as_percent_of_the_mean_size": 6.4, "mean_absolute_difference_in_changes_between_members_as_percent_of_their_mean_size": 30.2}}}, {"quantity": "the path's highest free energy above the separate reactants at 25 °C, in kJ/mol", "methods_and_checks": ["Each cluster is a free molecule, whose name gives the bond that breaks after a dash, or as atoms 1 and 2 of its SMILES, and one step's rate isn't a film's etch rate. The functionals' values are def2-TZVPD single points by PySCF 2.15.1, in SMD water unless another continuum is named, on B3LYP-D4's structures, which a learned potential proposed, and with B3LYP-D4's vibrations. Any CCSD(T) is Psi4 1.11's DLPNO, with MP2's correction to the basis limit and ωB97M-V's solvation. The separate reactants are the cluster alone, and the etchant with its waters, each at 1 mol/L but for water, which is pure. Every method's barrier is along the path whose top is the lowest found by ωB97M-V, though it may start from a minimum beside that path, and every method's highest free energy is on that same path, which needn't be the lowest by the other methods. These calculations missed their check against measurements. ωB97M-V's barriers are 13 kJ/mol (17%) off on average for molecules in water, and order 49 of 53 clearly different pairs rightly, but its differences are about as far off as the measured ones are large. Against films' etch rates it's 27 kJ/mol (30%) off for Si, Ge and their compounds, and 44 (54%) too low for metals' oxides. It orders only 24 of 35 clear pairs of films rightly, and wrongly makes nitride faster than silica in dilute HF, and Ge slower than Si in H₂O₂."], "members": [{"member": "Si(OH)₃–OSiH₃", "ωB97M-V": 72.1, "PBE0-D3(BJ)": 62.1, "r²SCAN-D4": 56.9, "LC-ωPBE-D3(BJ)": 64.7, "ωB97M-V in C-PCM": 75.9}, {"member": "Si(OSiH₃)(OH)₂–OSiH₃", "ωB97M-V": 67.8, "PBE0-D3(BJ)": 67.8, "r²SCAN-D4": 66.9, "LC-ωPBE-D3(BJ)": 66.4, "ωB97M-V in C-PCM": 72.9}], "agreement": {"margin": 4.0, "all methods": {"on_each_member's_sign": {"agree": 2, "disagree": 0}, "on_each_pair's_order": {"agree": 0, "disagree": 1}}, "PBE0-D3(BJ) against ωB97M-V": {"on_each_member's_sign": {"agree": 2, "disagree": 0}, "on_each_pair's_order": {"agree": 0, "disagree": 1}, "mean_difference": -5.0, "mean_absolute_difference_as_percent_of_the_mean_size": 7.1, "mean_absolute_difference_in_changes_between_members_as_percent_of_their_mean_size": 232.6}, "r²SCAN-D4 against ωB97M-V": {"on_each_member's_sign": {"agree": 2, "disagree": 0}, "on_each_pair's_order": {"agree": 0, "disagree": 1}, "mean_difference": -8.05, "mean_absolute_difference_as_percent_of_the_mean_size": 11.5, "mean_absolute_difference_in_changes_between_members_as_percent_of_their_mean_size": 332.6}, "LC-ωPBE-D3(BJ) against ωB97M-V": {"on_each_member's_sign": {"agree": 2, "disagree": 0}, "on_each_pair's_order": {"agree": 0, "disagree": 0, "too_close_to_tell": 1}, "mean_difference": -4.4, "mean_absolute_difference_as_percent_of_the_mean_size": 6.3, "mean_absolute_difference_in_changes_between_members_as_percent_of_their_mean_size": 139.5}, "ωB97M-V in C-PCM against ωB97M-V": {"on_each_member's_sign": {"agree": 2, "disagree": 0}, "on_each_pair's_order": {"agree": 0, "disagree": 0, "too_close_to_tell": 1}, "mean_difference": 4.45, "mean_absolute_difference_as_percent_of_the_mean_size": 6.4, "mean_absolute_difference_in_changes_between_members_as_percent_of_their_mean_size": 30.2}}}, {"quantity": "the free energy of the whole reaction with the neutral reagent, between separate molecules with no explicit water at 25 °C, in kJ/mol", "methods_and_checks": ["Each cluster is a free molecule, whose name gives the bond that breaks after a dash, or as atoms 1 and 2 of its SMILES, and one step's rate isn't a film's etch rate. The functionals' values are def2-TZVPD single points by PySCF 2.15.1, in SMD water unless another continuum is named, on B3LYP-D4's structures, which a learned potential proposed, and with B3LYP-D4's vibrations. Any CCSD(T) is Psi4 1.11's DLPNO, with MP2's correction to the basis limit and ωB97M-V's solvation. The separate reactants are the cluster alone, and the etchant with its waters, each at 1 mol/L but for water, which is pure.", "Against eight measured equilibria, ωB97M-V's net reactions are 28 kJ/mol (109%) too favourable for the four in which HF replaces a borate's OH, and 6 (47%) off on average for the rest."], "members": [{"member": "Si(OH)₃–OSiH₃", "ωB97M-V": 12.1, "PBE0-D3(BJ)": 12.0, "r²SCAN-D4": 12.3, "LC-ωPBE-D3(BJ)": 12.2, "CCSD(T)": 12.9, "ωB97M-V in C-PCM": 11.0}, {"member": "Si(OSiH₃)(OH)₂–OSiH₃", "ωB97M-V": 14.0, "PBE0-D3(BJ)": 14.1, "r²SCAN-D4": 15.2, "LC-ωPBE-D3(BJ)": 12.8, "CCSD(T)": 15.6, "ωB97M-V in C-PCM": 17.2}], "agreement": {"margin": 4.0, "all methods": {"on_each_member's_sign": {"agree": 2, "disagree": 0}, "on_each_pair's_order": {"agree": 0, "disagree": 0, "too_close_to_tell": 1}}, "PBE0-D3(BJ) against ωB97M-V": {"on_each_member's_sign": {"agree": 2, "disagree": 0}, "on_each_pair's_order": {"agree": 0, "disagree": 0, "too_close_to_tell": 1}, "mean_difference": 0.0, "mean_absolute_difference_as_percent_of_the_mean_size": 0.8, "mean_absolute_difference_in_changes_between_members_as_percent_of_their_mean_size": null}, "r²SCAN-D4 against ωB97M-V": {"on_each_member's_sign": {"agree": 2, "disagree": 0}, "on_each_pair's_order": {"agree": 0, "disagree": 0, "too_close_to_tell": 1}, "mean_difference": 0.7, "mean_absolute_difference_as_percent_of_the_mean_size": 5.4, "mean_absolute_difference_in_changes_between_members_as_percent_of_their_mean_size": null}, "LC-ωPBE-D3(BJ) against ωB97M-V": {"on_each_member's_sign": {"agree": 2, "disagree": 0}, "on_each_pair's_order": {"agree": 0, "disagree": 0, "too_close_to_tell": 1}, "mean_difference": -0.55, "mean_absolute_difference_as_percent_of_the_mean_size": 5.0, "mean_absolute_difference_in_changes_between_members_as_percent_of_their_mean_size": null}, "CCSD(T) against ωB97M-V": {"on_each_member's_sign": {"agree": 2, "disagree": 0}, "on_each_pair's_order": {"agree": 0, "disagree": 0, "too_close_to_tell": 1}, "mean_difference": 1.2, "mean_absolute_difference_as_percent_of_the_mean_size": 9.2, "mean_absolute_difference_in_changes_between_members_as_percent_of_their_mean_size": null}, "ωB97M-V in C-PCM against ωB97M-V": {"on_each_member's_sign": {"agree": 2, "disagree": 0}, "on_each_pair's_order": {"agree": 0, "disagree": 0, "too_close_to_tell": 1}, "mean_difference": 1.05, "mean_absolute_difference_as_percent_of_the_mean_size": 16.5, "mean_absolute_difference_in_changes_between_members_as_percent_of_their_mean_size": null}}}]}